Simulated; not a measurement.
{"formula": "NbWMo2B4", "space_group": "Amm2", "property": "surface energy and work function", "of": {"face": "(0 0 1)", "terminations": ["2 B, with 2 Mo at 0.73 Å beneath it as cut", "2 B, with NbW at 0.74 Å beneath it as cut"]}, "method": {"name": "r²SCAN on a slab", "program": "dft", "known_error": "In our r²SCAN tests, work functions were 0.2 eV too low on average and up to 0.7 (37 faces of 16 crystals), and five elements' mean surface energies within 21% of measurement; compounds' are untested."}, "notes": ["The surface stress is rough: in our test on one face of a metal, it went from 0.8 to 1.9 N/m with the mesh and the thickness.", "The cut breaks 20.2 B–B (1.84 to 1.86 Å), 20.2 Mo–B (2.36 Å), 10.1 Nb–B (2.37 Å), 10.1 Nb–Mo (2.94 Å), 10.1 W–B (2.37 Å) and 10.1 W–Mo (2.90 Å) bonds per nm², for the two new faces together.", "The slab's two sides differ, so its energy and stress are their means, and any pair of numbers is in the order of the terminations.", "The slab is bare and stoichiometric. A learned potential (PET-OMat) chose its cut and starting positions, from which r²SCAN relaxed it, with its middle held. A reconstruction may have been missed, and no other thickness was tried.", "The values leave out spin–orbit coupling."], "values": {"mean_surface_energy_J_per_m2": 2.83, "work_function_eV": [4.7, 4.52], "mean_tensile_surface_stress_averaged_over_directions_N_per_m": 3.6, "outer_atoms_move_out_from_slab_middle_A": [{"B": -0.25}, {"B": -0.29}]}, "structure": {"cell": {"a": 6.196, "b": 3.19, "c": 8.547}, "sites": [["Nb", "2a", 0, 0, 0], ["W", "2b", 0.5, 0, 0.0025], ["Mo", "4c", 0.2537, 0, 0.2912], ["B", "2a", 0, 0, 0.7054], ["B", "2b", 0.5, 0, 0.7072], ["B", "4c", 0.2524, 0, 0.5874]], "relaxed_in": "r²SCAN", "starting_structure": "a calculated one, made by putting other elements into a structure from the Materials Project or the Crystallography Open Database and relaxing it with the learned potential PET-OMat", "slab": {"atoms": 24, "thickness_A": 12.8, "surface_cell": {"a": 3.19, "b": 6.2, "gamma": 90.0}}}, "ground_state": {"method": "r²SCAN", "program": "dft", "energy_above_hull_meV_per_atom": 6, "magnetic_order": "none"}, "run_times": {"this_property": ["The learned potential PET-OMat, first guess at the structure, which DFT may not use (8 atoms): 9 s on 4 vCPUs (AMD EPYC).", "The learned potential PET-OMat, screening and relaxations of candidate slabs, 4 runs (at most 112 atoms): from 40 s (1 face) to 3.4 min (13 faces) on 16 vCPUs, summing to 5.7 min.", "r²SCAN relaxation in a fixed cell, 4 runs (24 atoms, cell with vacuum): from 21 s (72 k-points, 5 steps) to 44 s (144 k-points, 5 steps) on 16 vCPUs (AMD EPYC), summing to 2.4 min.", "r²SCAN single point, 7 runs: from 15 s (8 atoms, 2,448 k-points) to 55 s (24 atoms, 136 k-points, cell with vacuum) on 16 vCPUs (AMD EPYC), summing to 3.7 min.", "Together these used 3.1 vCPU-hours.", "These runs were for 4 cuts of its faces together."]}}